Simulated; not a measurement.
{"formula": "CoNb2S6", "space_group": "P-1", "property": "magnetic ground state among collinear orders", "method": {"name": "r²SCAN+rVV10", "program": "dft", "known_error": "On metals of V to Ni other than oxides and halides in our tests, it told rightly whether a magnet has a net moment or is an antiferromagnet in 82 of 96, made strong magnets' net moments 14% too large on average, and gave moments to 13 of 22 that have no magnetic order. Its competing phases and elements may have used one too. Put on one zero, their energies agreed within 0.13 meV per atom in nine of ten, but about one magnetic run in fifty ended in another state."}, "notes": ["The moments are spins alone, and a site's is that within a sphere whose radius is about 0.4 of its atom's shortest bond.", "A label such as Nb1 counts that element's sites, in the structure's order.", "r²SCAN+rVV10 can give a metal moments that are too large, or that the real one lacks, and can choose the wrong order."], "caution": "Some of these results are doubtful; see the notes after them.", "structure": {"cell": {"a": 6.145, "b": 6.546, "c": 9.079, "alpha": 101.74, "beta": 95.41, "gamma": 104.41}, "sites": [["Co", "2i", 0.0012, 0.2681, 0.4995], ["Nb", "2i", 0.0802, 0.4533, 0.2092], ["Nb", "2i", 0.0807, 0.9541, 0.2096], ["S", "2i", 0.2103, 0.3484, 0.7247], ["S", "2i", 0.21, 0.8474, 0.7279], ["S", "2i", 0.2218, 0.6878, 0.037], ["S", "2i", 0.2242, 0.1876, 0.0363], ["S", "2i", 0.2967, 0.8013, 0.3854], ["S", "2i", 0.3008, 0.3029, 0.382]], "relaxed_in": "r²SCAN+rVV10", "starting_structure": "a calculated one from the Open Quantum Materials Database"}, "values": {"magnetic_order": "antiferromagnetic", "kind_of_order_is_decided_in_this_method": false, "net_moment_μB_per_formula_unit": 0.0, "site_moments_μB": {"Co": [1.03, -1.03], "Nb1": [0.06, -0.06]}, "list_of_orders": [{"order": "parallel spins", "energy_meV_per_magnetic_atom": 0}, {"order": "spins opposed in none of the Co–Co pairs at 3.27 Å, all at 6.19 Å and all at 9.03 Å", "energy_meV_per_magnetic_atom": 0.4}, {"order": "spins opposed in none of the Co–Co pairs at 3.27 Å, none at 6.19 Å and all at 9.03 Å", "energy_meV_per_magnetic_atom": 0.4}, {"order": "spins opposed in none of the Co–Co pairs at 3.27 Å, all at 6.19 Å and none at 9.03 Å", "energy_meV_per_magnetic_atom": 2.0}, {"order": "the ground state's order (spins opposed in half of the Co–Co pairs at 3.27 Å, 3/4 at 6.19 Å and 1/4 at 9.03 Å)", "energy_meV_per_magnetic_atom": 30}, {"order": "spins opposed in all of the Co–Co pairs at 3.27 Å, half at 6.19 Å and half at 9.03 Å", "energy_meV_per_magnetic_atom": 42}]}, "ground_state": {"method": "r²SCAN+rVV10", "program": "dft", "energy_above_hull_meV_per_atom": 76}, "notes_on_the_results": {"notes": ["By their coarse meshes of k-points, the list's energies can be several meV off.", "The crystal's relaxation began in space group C2/m with 9 atoms in the primitive cell, and didn't keep that symmetry.", "The magnetic order is undecided, since the lowest states are too close to rank with confidence. One of them has a net moment of 0.8 μB per formula unit, and the values are for another. Spins are parallel out to 3.04 Å, and opposed in all of the Co–Co pairs at 3.51 Å. The spins form (1 −1 0) layers 2.3 to 2.7 Å apart, two up and two down.", "This is the lowest state found from 16 collinear starts. The list's distances and energies, per Co, are from rougher runs with fewer k-points, on the structure relaxed from parallel spins. With the two compared states relaxed and with the full k-points, this state lies 3.0 meV per Co below parallel spins. The list leaves out further states, from +30 up.", "This order ends lower than in the list, after a relaxation that strains the crystal by up to 1.5% and shifts atoms by up to 0.12 Å.", "The ground state's bands, in r²SCAN+rVV10, touch or overlap only slightly, and that functional can close a real gap."]}}